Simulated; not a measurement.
{"formula": "EuAg2Te2", "space_group": "P-3m1", "property": "band gap", "method": {"name": "HSE06, without phonons or spin–orbit coupling", "program": "our DFT code", "known_error": "In our tests on three rock-salt chalcogenides of divalent europium, HSE06's gap was 1 to 1.5 eV narrower than the measured one, and we have no test on its other compounds."}, "notes": ["With divalent europium this gap depends on the code: VASP's is usually about 0.3 eV narrower than our DFT code's.", "Spin–orbit coupling, which is left out, may narrow this gap.", "In our tests on 257 tellurides, it took 0.2 eV off the gap in the median, and up to 0.6.", "HSE06 with spin–orbit coupling isn't set up here for magnets.", "The remaining notes are on the crystal's structure and ground state.", "r²SCAN can make the volume of a compound of divalent Eu 5% too small.", "r²SCAN puts europium's filled 4f states too high, so the real gap may be much wider than r²SCAN's.", "The ground state's two gaps alone don't show whether spin–orbit coupling has inverted the bands.", "r²SCAN+rVV10 can choose the wrong magnetic order, or give one to a crystal that really has none."], "caution": "The crystal's structure or ground state is in some doubt; see the notes after the results.", "structure": {"cell": {"a": 4.633, "c": 7.537}, "sites": [["Ag", "2d", "1/3", "2/3", 0.3769], ["Eu", "1a", 0, 0, 0], ["Te", "2d", "1/3", "2/3", 0.757]], "relaxed_in": "r²SCAN+rVV10", "starting_structure": "a calculated one from the Alexandria database"}, "values": {"band_gap_eV": 1.38, "gap_type": "direct", "valence_top_at": "Γ", "conduction_bottom_at": "Γ", "least_direct_gap_eV": 1.38, "band_gap_with_spin_orbit_eV": null}, "ground_state": {"method": "r²SCAN+rVV10", "program": "our DFT code", "energy_above_hull_meV_per_atom": 15, "band_gap_eV": 0.24, "band_gap_with_spin_orbit_eV": 0.09, "magnetic_order": "ferromagnetic", "kind_of_order_is_decided_in_this_method": false}, "notes_on_the_results": {"notes": ["Both edges belong to the majority spin.", "The remaining notes are on the crystal's structure and ground state.", "Learned potentials relaxed some other structures of this formula and put them higher, and DFT didn't calculate them, so one may still be lower.", "The magnetic order is undecided, since the lowest states are too close to rank with confidence.", "The gap depends on the order: in r²SCAN+rVV10 and on the same k-points, another state, with opposed spins and no net moment, has a gap that is 0.13 eV wider."]}, "run_times": {"this_property": ["Our DFT code, HSE06 single point with band energies (5 atoms, 75 k-points, bands at 6 k-points, spin-polarised): 28 s on 16 vCPUs (Intel Xeon)."]}}